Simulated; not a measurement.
{"formula": "La8As3PTe4", "space_group": "R-3m", "property": "electric field gradients and quadrupole couplings", "method": {"name": "r²SCAN+rVV10", "program": "dft", "known_error": "In our tests on 74 crystals, 83 quadrupole couplings of various elements lay typically 10% from the measured ones, and within 25% four times in five, though small ones can be far off."}, "notes": ["The gradients are for atoms at rest. Vzz is the tensor's principal value of largest size. A coupling is the size of eQVzz/h, for the isotope's tabulated quadrupole moment Q (Stone, IAEA, INDC(NDS)-0833, 2021). A site's number counts its element's sites in the structure's order.", "Spin–orbit coupling is left out, which can move the gradients at and beside Te. In our tests it moved some heavy elements' by next to nothing, and Bi's in Bi₂Se₃ by over half."], "caution": "Some of these results are doubtful; see the notes after them.", "structure": {"cell": {"a": 8.816, "c": 22.286}, "sites": [["La", "6c", 0, 0, 0.2412], ["La", "18h", 0.1647, 0.8353, 0.5737], ["As", "9d", 0.5, 0, 0.5], ["P", "3b", 0, 0, 0.5], ["Te", "3a", 0, 0, 0], ["Te", "9e", 0.5, 0, 0]], "relaxed_in": "r²SCAN+rVV10", "starting_structure": "a calculated one from the Alexandria database"}, "values": {"sites": {"La1": {"Vzz_1e21_V_per_m2": 0.4, "asymmetry": 0.0, "isotope": "139La", "quadrupole_coupling_size_MHz": 1.99, "highest_NQR_line_MHz": 0.426}, "La2": {"Vzz_1e21_V_per_m2": 0.29, "asymmetry": 0.35, "isotope": "139La", "quadrupole_coupling_size_MHz": 1.44, "highest_NQR_line_MHz": 0.305}, "As": {"Vzz_1e21_V_per_m2": 1.0, "asymmetry": 0.1, "Vzz_axis": "along c", "isotope": "75As", "quadrupole_coupling_size_MHz": 7.53, "highest_NQR_line_MHz": 3.77}, "P": {"Vzz_1e21_V_per_m2": 0.39, "asymmetry": 0.0}, "Te1": {"Vzz_1e21_V_per_m2": 0.77, "asymmetry": 0.0}, "Te2": {"Vzz_1e21_V_per_m2": 0.91, "asymmetry": 0.76}}}, "ground_state": {"method": "r²SCAN+rVV10", "program": "dft", "energy_above_hull_meV_per_atom": 1, "magnetic_order": "none"}, "notes_on_the_results": {"notes": ["By Löwdin's projections, As's p orbital along the axis of Vzz holds 1.32 electrons, and the two across it 1.31 each on average. These counts move charge from anions to cations, so they compare only between sites with like neighbours, and to about 0.03 electron. In our tests an imbalance of under 0.2 electron followed the gradient poorly.", "At La1, La2, P, Te1 and Te2, a coarser mesh of k-points may change the gradient by up to a quarter, or by 0.04 × 10²¹ V/m² where it is small."]}, "run_times": {"this_property": ["r²SCAN+rVV10 single point with electric field gradients, 2 runs (16 atoms): 20 s (6×6×6 k-mesh) and 27 s (432 k-points) on 16 vCPUs (AMD EPYC).", "r²SCAN+rVV10 single point (16 atoms, 432 k-points): 42 s on 16 vCPUs (AMD EPYC).", "Together these used 24 vCPU-minutes."]}}